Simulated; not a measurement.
{"material": "amorphous SiO₂/largely crystalline HfO₂ with an oxide layer of 75% Sm and 25% Ti", "family": "dipole layers between amorphous silica and largely crystalline hafnia", "design": {"dopant": "Ti", "codopant": "Sm", "share": 75}, "added_cations_1e14_per_cm2": {"Sm": 5.44, "Ti": 1.81}, "method": "Learned potentials made this structure. NEP89 quenched the two films, and PET-MAD relaxed them, and then, with every mass set to 25 u, melted the middle of the stack at 5000 K, held it at 3200 K for 4.5 ps, cooled it to 1400 K in 9 ps and then to 100 K, and relaxed it. r²SCAN in our DFT code at 500 eV (PAW, Γ point, dipole correction) then relaxed it for up to 12 steps, towards 0.12 eV/Å. Atoms tagged 0 stayed where the potentials put them, and those tagged 2 moved as one body. The undoped stacks' and crystalline oxides' values were calculated beforehand in our DFT code, with the same PAW files. A threshold shift is the vacuum step of a blank, which is the same stack with a layer of HfO₂, less this stack's. The learned potential is poor for open 4f shells, so it melted Y in place of Sm, and only the DFT relaxation tells the two apart. There Sm is trivalent, with its 4f electrons held in the core, so their levels are left out of the gap.", "check_against_measurements": "This method missed its check: for six elements, differences between mean shifts were 0.32 V off, where 0.25 was allowed and predicting no change gives 0.44. That supports a large change's direction, and not its size. The other quantities are unchecked. No measured shift was compared for Sm. Measured with Ti alone, in other stacks: about +0.25 V for 1 nm of its oxide (Maeng et al., Applied Physics Letters 96, 082905, 2010).", "limits": "There is no silicon channel, gate metal or fixed charge, and the layer was put at the interface by hand. The potentials have no explicit long-range electrostatics. PET-MAD's energies favour large dipoles more than r²SCAN's do, so it probably exaggerates differences between layers. The slab's free faces can set its gap. The melt's height is fixed by an assumed volume for each oxide, which the added thickness mostly repeats.", "note": "This is one small glass. Its step scatters from glass to glass by 0.6 to 1.2 V, depending on the layer, so only the mean of many is a prediction. A state's shares are as our DFT code divides it among the atoms, and another division would give other shares.", "caution": "Some of these results are doubtful; see the notes after them.", "zero_of_the_shifts": "The blank only adds HfO₂ to HfO₂, which should shift nothing, yet its vacuum step lies 0.26 ± 0.05 V from that of the stack with no layer, for an unknown cause. So the zero of these shifts is unsure by about that much, and those from the blank were mostly more negative than the measured ones.", "threshold_shift_of_all_cells_V": {"mean": -0.375, "standard_error": 0.073, "cells": 128, "mean_from_the_stack_with_no_layer": -0.11}, "r2SCAN": {"vacuum_step_hafnia_less_silica_eV": -1.201, "slab_gap_eV": 3.481, "highest_filled_state_shares": {"O": 0.95, "Si": 0.0, "Hf": 0.05, "Sm": 0.0, "Ti": 0.0}, "lowest_empty_state_shares": {"O": 0.19, "Si": 0.01, "Hf": 0.0, "Sm": 0.02, "Ti": 0.78}, "threshold_shift_V": 0.235, "largest_force_left_eV_per_angstrom": 0.108, "dopants": {"Sm": {"effective_coordination_number": 5.67, "oxygen_bond_angstrom": 2.32, "share_of_its_oxygens_on_Si": 0.34, "share_of_its_oxygens_on_Hf": 0.59}, "Ti": {"effective_coordination_number": 4.21, "oxygen_bond_angstrom": 1.868, "share_of_its_oxygens_on_Si": 0.5, "share_of_its_oxygens_on_Hf": 0.12}}, "Si_O_Si_bridges": 42, "oxygens_on_one_Si": 12, "O_O_bonds": 0}, "HSE06_on_that_structure": {"vacuum_step_hafnia_less_silica_eV": -1.305, "slab_gap_eV": 4.815}, "structure_from_the_learned_potentials": {"cell_angstrom": [10.5, 10.5, 29.0], "elements": "O Si Si Si O O O Si O O O O O O O Si O O Si Si O O Si O O Si O O Si O Si O Si O Si O O O Si O O O O O Si Si O O O Si O O O O Si O O Si O O O O O Si O Si O Si Si Si O O O O Hf O O O Hf Hf O Hf O Hf Hf O O Hf O O O O Hf O O O O Hf Hf O O O Hf O O Hf O O O O Hf O Hf Hf O O Hf Hf Hf O O O O O O O O O Hf O O Hf Hf Hf Hf O O O O Hf O O O O Sm O O Sm O O O Sm O O O O O O Sm Ti O O Sm Ti Sm", "tags": "000101011001010100111011011100010111100000010000100101010111101011000101121212111112222212121112122222221121222112121211212212111121221211222111111111111111111111111", "positions_angstrom": [[7.743, 0.365, 5.524], [9.655, 6.299, 8.143], [7.18, 1.645, 6.399], [8.486, 6.596, 11.138], [1.966, 5.513, 5.726], [2.441, 3.326, 9.632], [10.245, 7.582, 7.358], [1.933, 9.565, 10.264], [2.428, 0.63, 10.6], [6.762, 8.245, 5.33], [7.498, 1.3, 7.977], [8.844, 10.188, 12.237], [8.402, 5.485, 7.492], [4.024, 9.861, 13.418], [0.429, 5.288, 8.065], [10.069, 9.157, 11.84], [3.124, 0.401, 6.751], [3.268, 7.054, 7.489], [1.512, 5.051, 14.168], [0.646, 2.717, 12.595], [6.932, 6.963, 10.859], [9.973, 4.476, 5.773], [5.393, 6.506, 11.151], [4.836, 7.71, 12.189], [5.882, 6.712, 7.317], [7.851, 5.19, 13.808], [9.342, 7.738, 11.869], [7.617, 10.175, 9.96], [1.796, 0.036, 7.621], [5.55, 1.588, 6.2], [4.544, 6.226, 8.075], [0.273, 9.555, 10.448], [3.195, 3.532, 8.167], [9.233, 6.429, 9.708], [8.056, 2.176, 13.238], [6.449, 8.817, 13.992], [7.356, 3.573, 13.736], [1.057, 1.199, 8.515], [6.973, 10.341, 8.526], [4.412, 6.795, 5.19], [4.245, 4.676, 7.693], [9.366, 8.758, 5.338], [4.045, 2.17, 8.276], [8.98, 5.345, 14.951], [7.913, 9.271, 5.919], [8.308, 4.665, 6.095], [7.144, 5.593, 5.292], [2.264, 9.379, 8.666], [1.206, 6.607, 14.158], [2.872, 6.86, 5.911], [5.365, 10.351, 8.168], [4.678, 6.455, 9.683], [7.734, 9.245, 7.568], [2.5, 8.455, 11.235], [6.051, 6.814, 5.705], [0.528, 2.36, 11.024], [7.751, 3.126, 6.069], [7.508, 0.21, 11.459], [0.616, 9.323, 13.065], [1.706, 1.804, 13.416], [3.112, 4.882, 13.801], [1.903, 3.441, 7.155], [5.177, 5.101, 11.914], [0.908, 4.65, 6.632], [9.704, 2.235, 13.323], [5.383, 9.118, 12.856], [0.64, 10.018, 6.65], [0.274, 8.526, 6.158], [4.538, 0.976, 7.318], [1.645, 1.903, 9.908], [1.712, 7.989, 5.52], [6.052, 10.161, 11.849], [6.439, 5.896, 14.21], [2.215, 5.792, 21.988], [10.286, 2.2, 19.559], [10.188, 2.297, 21.782], [6.954, 0.459, 16.732], [2.216, 9.292, 21.991], [4.474, 2.221, 19.665], [4.659, 5.736, 19.643], [0.662, 4.08, 20.039], [10.363, 5.998, 19.621], [5.924, 2.381, 18.133], [3.681, 9.291, 23.389], [6.346, 0.548, 22.287], [7.461, 2.299, 21.989], [4.933, 5.797, 21.804], [6.346, 7.546, 22.287], [3.832, 7.309, 15.455], [4.976, 0.545, 23.761], [8.333, 2.552, 19.421], [7.792, 4.048, 23.805], [0.136, 9.343, 19.511], [3.517, 4.084, 19.807], [0.948, 0.634, 20.155], [7.458, 9.298, 21.992], [6.193, 7.315, 20.132], [3.681, 2.291, 23.389], [8.938, 2.296, 23.369], [10.23, 7.547, 23.736], [7.79, 0.549, 23.804], [10.187, 5.796, 21.782], [3.68, 5.791, 23.386], [4.933, 9.297, 21.806], [1.026, 7.526, 20.156], [4.836, 9.191, 19.596], [2.533, 7.541, 23.805], [0.136, 2.965, 17.701], [2.533, 4.041, 23.804], [4.977, 7.543, 23.762], [1.102, 0.542, 22.27], [3.167, 2.246, 18.06], [5.342, 6.233, 16.026], [1.101, 4.041, 22.267], [3.692, 0.335, 19.606], [2.533, 0.541, 23.81], [7.222, 3.954, 18.505], [8.938, 5.795, 23.369], [9.788, 4.554, 16.615], [1.297, 9.276, 17.941], [10.232, 4.043, 23.738], [0.736, 5.855, 17.793], [10.229, 0.546, 23.737], [4.977, 4.045, 23.763], [9.212, 7.789, 19.241], [4.934, 2.298, 21.806], [3.664, 7.489, 19.618], [6.105, 0.689, 20.192], [7.414, 7.392, 18.515], [3.758, 5.669, 17.628], [2.216, 2.29, 21.991], [7.422, 9.416, 15.583], [1.101, 7.542, 22.267], [8.937, 9.296, 23.369], [7.376, 0.736, 18.653], [7.46, 5.797, 21.99], [6.788, 9.274, 18.71], [6.091, 4.121, 20.179], [7.791, 7.546, 23.804], [6.346, 4.047, 22.288], [10.186, 9.296, 21.782], [2.052, 0.029, 15.238], [8.002, 3.484, 16.675], [9.31, 0.271, 18.856], [2.639, 7.525, 17.486], [6.945, 7.643, 16.526], [0.776, 4.277, 12.919], [2.227, 4.088, 17.902], [4.299, 1.095, 15.709], [4.585, 2.474, 13.562], [5.098, 4.27, 15.527], [2.92, 0.265, 17.348], [7.603, 1.092, 14.337], [9.303, 9.447, 15.552], [1.11, 4.321, 15.591], [6.162, 5.724, 18.052], [4.208, 9.071, 17.665], [8.412, 5.432, 12.289], [2.525, 8.057, 13.356], [4.78, 4.283, 13.588], [7.564, 1.812, 11.734], [8.755, 5.38, 18.412], [6.175, 2.304, 15.7], [3.382, 0.98, 14.19], [0.039, 0.294, 14.512]]}, "structure_after_r2SCAN": {"cell_angstrom": [10.5, 10.5, 29.0], "elements": "O Si Si Si O O O Si O O O O O O O Si O O Si Si O O Si O O Si O O Si O Si O Si O Si O O O Si O O O O O Si Si O O O Si O O O O Si O O Si O O O O O Si O Si O Si Si Si O O O O Hf O O O Hf Hf O Hf O Hf Hf O O Hf O O O O Hf O O O O Hf Hf O O O Hf O O Hf O O O O Hf O Hf Hf O O Hf Hf Hf O O O O O O O O O Hf O O Hf Hf Hf Hf O O O O Hf O O O O Sm O O Sm O O O Sm O O O O O O Sm Ti O O Sm Ti Sm", "tags": "000101011001010100111011011100010111100000010000100101010111101011000101121212111112222212121112122222221121222112121211212212111121221211222111111111111111111111111", "positions_angstrom": [[7.743, 0.365, 5.524], [9.655, 6.299, 8.143], [7.18, 1.645, 6.399], [8.451, 6.667, 11.086], [1.966, 5.513, 5.726], [2.452, 3.326, 9.634], [10.245, 7.582, 7.358], [1.891, 9.574, 10.246], [2.368, 0.642, 10.62], [6.762, 8.245, 5.33], [7.498, 1.3, 7.977], [8.858, 10.322, 12.195], [8.402, 5.485, 7.492], [3.966, 10.019, 13.247], [0.429, 5.288, 8.065], [10.022, 9.222, 11.781], [3.124, 0.401, 6.751], [3.268, 7.054, 7.489], [1.397, 5.204, 14.129], [0.589, 2.89, 12.521], [6.919, 7.049, 10.747], [9.973, 4.476, 5.773], [5.387, 6.634, 11.096], [4.861, 7.876, 12.07], [5.882, 6.712, 7.317], [7.806, 5.305, 13.748], [9.242, 7.836, 11.838], [7.64, 10.186, 9.951], [1.796, 0.036, 7.621], [5.55, 1.588, 6.2], [4.544, 6.226, 8.075], [0.228, 9.573, 10.382], [3.195, 3.532, 8.167], [9.251, 6.453, 9.7], [8.021, 2.331, 13.141], [6.347, 8.987, 13.942], [7.287, 3.695, 13.668], [1.057, 1.199, 8.515], [6.973, 10.341, 8.526], [4.412, 6.795, 5.19], [4.245, 4.676, 7.693], [9.366, 8.758, 5.338], [4.045, 2.17, 8.276], [8.976, 5.431, 14.848], [7.913, 9.271, 5.919], [8.308, 4.665, 6.095], [7.144, 5.593, 5.292], [2.264, 9.379, 8.666], [1.053, 6.74, 14.347], [2.872, 6.86, 5.911], [5.365, 10.351, 8.168], [4.641, 6.507, 9.66], [7.734, 9.245, 7.568], [2.45, 8.434, 11.172], [6.051, 6.814, 5.705], [0.486, 2.446, 10.97], [7.751, 3.126, 6.069], [7.524, 0.338, 11.404], [0.567, 9.378, 12.996], [1.648, 1.989, 13.345], [2.986, 5.205, 13.655], [1.903, 3.441, 7.155], [5.177, 5.251, 11.889], [0.908, 4.65, 6.632], [9.651, 2.445, 13.245], [5.343, 9.288, 12.754], [0.64, 10.018, 6.65], [0.274, 8.526, 6.158], [4.538, 0.976, 7.318], [1.621, 1.922, 9.903], [1.712, 7.989, 5.52], [6.05, 10.355, 11.8], [6.45, 6.064, 14.194], [2.175, 5.996, 21.912], [10.225, 2.39, 19.508], [10.148, 2.501, 21.706], [6.963, 0.628, 16.652], [2.176, 9.497, 21.915], [4.5, 2.426, 19.602], [4.613, 5.943, 19.574], [0.621, 4.279, 19.954], [10.306, 6.206, 19.547], [5.94, 2.559, 18.055], [3.641, 9.495, 23.313], [6.306, 0.752, 22.211], [7.421, 2.504, 21.913], [4.893, 6.002, 21.728], [6.306, 7.75, 22.211], [3.848, 7.494, 15.344], [4.936, 0.749, 23.685], [8.293, 2.75, 19.374], [7.752, 4.252, 23.729], [0.065, 9.54, 19.464], [3.501, 4.282, 19.766], [0.918, 0.835, 20.072], [7.418, 9.502, 21.916], [6.147, 7.506, 20.064], [3.641, 2.495, 23.313], [8.898, 2.501, 23.293], [10.19, 7.751, 23.66], [7.75, 0.753, 23.728], [10.146, 6.0, 21.706], [3.64, 5.996, 23.31], [4.893, 9.501, 21.73], [0.979, 7.721, 20.069], [4.78, 9.382, 19.505], [2.493, 7.745, 23.729], [0.081, 3.099, 17.632], [2.493, 4.246, 23.728], [4.936, 7.747, 23.686], [1.061, 0.746, 22.194], [3.324, 2.469, 17.928], [5.307, 6.392, 15.978], [1.061, 4.246, 22.191], [3.673, 0.548, 19.556], [2.493, 0.745, 23.734], [7.199, 4.144, 18.445], [8.898, 6.0, 23.293], [9.758, 4.72, 16.544], [1.156, 9.485, 17.862], [10.192, 4.247, 23.662], [0.634, 6.053, 17.686], [10.189, 0.75, 23.661], [4.936, 4.249, 23.687], [9.152, 7.987, 19.199], [4.894, 2.502, 21.73], [3.618, 7.684, 19.534], [6.086, 0.892, 20.121], [7.366, 7.568, 18.463], [3.749, 5.879, 17.54], [2.176, 2.494, 21.915], [7.322, 9.537, 15.54], [1.06, 7.747, 22.191], [8.897, 9.5, 23.293], [7.34, 0.925, 18.574], [7.42, 6.001, 21.914], [6.744, 9.459, 18.632], [6.054, 4.3, 20.106], [7.751, 7.75, 23.728], [6.306, 4.251, 22.212], [10.146, 9.5, 21.706], [2.004, 0.086, 15.075], [7.978, 3.674, 16.619], [9.257, 0.473, 18.823], [2.497, 7.709, 17.291], [6.877, 7.794, 16.485], [0.712, 4.461, 12.827], [2.191, 4.256, 17.846], [4.224, 1.211, 15.539], [4.446, 2.68, 13.441], [4.95, 4.477, 15.406], [2.823, 0.477, 17.265], [7.613, 1.214, 14.224], [9.196, 9.463, 15.51], [1.065, 4.36, 15.5], [6.121, 5.894, 17.992], [4.167, 9.275, 17.582], [8.356, 5.498, 12.218], [2.499, 8.093, 13.353], [4.628, 4.457, 13.503], [7.579, 1.948, 11.626], [8.699, 5.583, 18.367], [6.109, 2.482, 15.597], [3.277, 1.082, 14.048], [-0.115, 0.402, 14.434]]}, "notes_on_the_results": {"known_limit": "Where our DFT code holds a lanthanide's 4f shell in the core, it uses pslibrary's PAW files with an added f projector. That projector was set by agreement with VASP, so a repeat in VASP isn't wholly independent. "}, "run_times": ["melt and quench of 2 cells with the learned potential PET-MAD, 64 runs (165 atoms): 2,816 to 5,030 s each on 4 vCPUs (AMD EPYC, Intel Xeon).", "r²SCAN relaxation in our DFT code, 128 runs (165 atoms): 167 to 1,316 s each on 16 vCPUs (AMD EPYC, Intel Xeon).", "HSE06 single point in our DFT code, 4 runs (165 atoms): 504 to 948 s each on 16 vCPUs (AMD EPYC, Intel Xeon)."]}